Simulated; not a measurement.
{"formula": "Sr2HfO4", "space_group": "P4_2/ncm", "property": "Bader charges", "method": {"name": "r²SCAN, with Bader's analysis of the density", "program": "our DFT code", "known_error": "In our tests on over 100 crystals, our DFT code's and VASP's mean charges of an element differed by 0.01 e in the median, and by about 0.3 e at most, in perchlorates, where our DFT code's match a calculation with all the electrons."}, "notes": ["A Bader charge is not an oxidation state: in a salt it's usually smaller, and in an alloy it also counts how the atoms share the space.", "Our own script averages the atoms' charges, and gives any maximum of the density on a bond between two like atoms of a non-metal or metalloid to those atoms.", "The values leave out spin–orbit coupling.", "The remaining notes are on the crystal's structure and ground state.", "The gap in r²SCAN is typically 20 to 30% too narrow, by our tests."], "values": {"mean_charges_e": {"Sr": 1.59, "Hf": 2.66, "O": -1.46}, "mean_basin_volumes_Å3": {"Sr": 17.4, "Hf": 9.7, "O": 15.5}}, "structure": {"origin_choice": 2, "cell": {"a": 5.821, "c": 12.575}, "sites": [["Sr", "8i", 0.0139, 0.0139, 0.1483], ["Hf", "4c", 0, 0, 0.5], ["O", "4a", 0.75, 0.25, 0], ["O", "4e", 0.25, 0.25, 0.4736], ["O", "8i", 0.0444, 0.0444, 0.6636]], "relaxed_in": "r²SCAN", "starting_structure": "a calculated one from the Materials Project"}, "ground_state": {"method": "r²SCAN", "program": "our DFT code", "energy_above_hull_meV_per_atom": 11, "magnetic_order": "none"}, "run_times": {"this_property": ["Our DFT code, r²SCAN single point with Bader charges (28 atoms, 100 k-points): 31 s on 4 vCPUs (AMD EPYC)."]}}